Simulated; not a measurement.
{"material": "amorphous Zr₀.₇La₀.₃O₁.₈₅ on Si", "family": "amorphous insulators on silicon, germanium and other cubic channels", "design": {"channel": "Si", "host": "Zr", "guest": "La", "share": 0.3, "nitrogen": 0}, "what": "one cell of amorphous Zr₀.₇La₀.₃O₁.₈₅", "formula": "La10Zr24O63", "method": "Quenched from the melt with the learned potential PET-MAD, which also gave the vibrations, and relaxed with its cell in r²SCAN (our DFT code). The gap with vibrations is from one snapshot, so its difference from the gap at rest is noisy. A gap is at Γ. It passes over one filled level for every 20 anions, and up to as many empty ones that are spread over fewer than ten atoms. The optical permittivity is from r²SCAN in VASP.", "check_against_measurements": {"summary": "This method failed its check, against internal photoemission from one group on 12 channels and photoemission from seven groups on silicon. Between channels, a change in the insulator's conduction edge over the channel's valence edge was 0.68 eV off (root mean square), where 0.5 was allowed and predicting no change gives 0.70. A change of insulator was 0.69 eV off for electrons, against 0.64, and 0.87 for holes, against 0.92. Without silica, both were about twice as far off as predicting no change. Against internal photoemission, the conduction edges of insulators other than silica lay 0.5 eV too low on silicon, on average, and 0.5 eV too high on germanium. Barriers for holes were 0.7 eV too high on average, and Al₂O₃'s and HfO₂'s on silicon 0.9 to 2.3 eV too high. Nine of the alloy channels weren't compared, SiGe among them. The channel's gap, which the barrier for electrons subtracts, is unchecked, as are the density, the permittivity and the bonds.", "properties": {}}, "caveats": ["By our own rule, a cell is partly crystallised if its cations' strongest Bragg peak is over half a perfect crystal's. Glassy ones have 0.15 to 0.4 of it, and some lie between.", "The hybrid's gaps of these glasses can miss those of real films by about 2 eV either way. Silica's is 9.9 eV against a measured 8.9 (Afanas'ev and Stesmans, 2000)."], "quench_ps": 13.8, "partly_crystallised": false, "density_g_cm3": 5.699, "optical_permittivity_zz": 4.581, "gap_ev": {"r2scan": 4.104, "hse06": 5.182, "dielectric_dependent_pbe0": 5.647, "dielectric_dependent_pbe0_with_vibrations": 5.363}, "cations": {"La": {"anions_around": 7.5, "median_bond_angstrom": 2.487}, "Zr": {"anions_around": 6.292, "median_bond_angstrom": 2.133}}, "largest_force_left_ev_angstrom": 0.061, "structure_from_learned_potential": {"lattice_angstrom": [[11.005, 0.0, 0.0], [0.0, 11.005, 0.0], [0.0, 0.0, 11.005]], "sites_fractional": [["Zr", 0.6818, 0.7008, 0.9781], ["O", 0.6564, 0.298, 0.2257], ["Zr", 0.2393, 0.6362, 0.6461], ["O", 0.4111, 0.7323, 0.6514], ["O", 0.6295, 0.7594, 0.4471], ["O", 0.6547, 0.8146, 0.1318], ["La", 0.4873, 0.9631, 0.1182], ["La", 0.4122, 0.8234, 0.4472], ["Zr", 0.0019, 0.0915, 0.8589], ["Zr", 0.0987, 0.3337, 0.6335], ["Zr", 0.6358, 0.6731, 0.2706], ["Zr", 0.4774, 0.0862, 0.6077], ["Zr", 0.9623, 0.6002, 0.1424], ["O", 0.2538, 0.4417, 0.7183], ["O", 0.3155, 0.3687, 0.2817], ["O", 0.7771, 0.991, 0.3524], ["O", 0.755, 0.36, 0.7477], ["O", 0.9769, 0.9587, 0.9849], ["La", 0.8358, 0.9203, 0.1433], ["O", 0.5935, 0.5101, 0.3311], ["O", 0.4392, 0.3803, 0.9251], ["O", 0.5463, 0.7011, 0.8511], ["O", 0.1001, 0.7401, 0.1588], ["O", 0.6033, 0.5893, 0.0976], ["Zr", 0.2907, 0.7158, 0.1647], ["O", 0.6879, 0.3811, 0.9703], ["Zr", 0.9388, 0.6374, 0.557], ["O", 0.2694, 0.8925, 0.2785], ["O", 0.8725, 0.4255, 0.1093], ["Zr", 0.7285, 0.9077, 0.5228], ["O", 0.9046, 0.2382, 0.9714], ["O", 0.1546, 0.1589, 0.2735], ["O", 0.849, 0.0444, 0.557], ["O", 0.6812, 0.0756, 0.1519], ["O", 0.1942, 0.366, 0.9661], ["Zr", 0.405, 0.8151, 0.8288], ["O", 0.0771, 0.9936, 0.4802], ["O", 0.3392, 0.0886, 0.0612], ["O", 0.0909, 0.5041, 0.5308], ["O", 0.7825, 0.5991, 0.8472], ["Zr", 0.5931, 0.3145, 0.8184], ["O", 0.6321, 0.1621, 0.9329], ["O", 0.3502, 0.9752, 0.7234], ["O", 0.476, 0.2429, 0.4834], ["La", 0.1612, 0.9841, 0.1119], ["O", 0.8626, 0.725, 0.0491], ["O", 0.7377, 0.2358, 0.4581], ["La", 0.9605, 0.764, 0.8584], ["O", 0.7572, 0.8679, 0.8951], ["O", 0.5151, 0.9451, 0.9061], ["Zr", 0.3118, 0.19, 0.3594], ["O", 0.6339, 0.1646, 0.6886], ["O", 0.5674, 0.0068, 0.4582], ["O", 0.326, 0.5592, 0.0814], ["O", 0.072, 0.9358, 0.7664], ["O", 0.9726, 0.2508, 0.5209], ["O", 0.1232, 0.1439, 0.9816], ["Zr", 0.9413, 0.0944, 0.3914], ["O", 0.0058, 0.9551, 0.2703], ["O", 0.8378, 0.101, 0.7806], ["O", 0.8031, 0.5227, 0.5384], ["O", 0.3211, 0.0537, 0.5008], ["Zr", 0.8681, 0.4344, 0.9006], ["O", 0.5331, 0.4504, 0.6901], ["Zr", 0.7516, 0.2366, 0.0749], ["Zr", 0.6722, 0.0103, 0.826], ["Zr", 0.2059, 0.4852, 0.379], ["O", 0.0047, 0.5523, 0.9626], ["La", 0.0636, 0.3006, 0.1272], ["Zr", 0.1129, 0.8345, 0.3721], ["O", 0.2374, 0.31, 0.498], ["La", 0.7974, 0.4176, 0.3432], ["O", 0.061, 0.4783, 0.2628], ["La", 0.4942, 0.4208, 0.1559], ["O", 0.8186, 0.7695, 0.6225], ["La", 0.6388, 0.6296, 0.658], ["O", 0.8148, 0.6211, 0.2623], ["O", 0.3258, 0.8278, 0.0177], ["Zr", 0.8122, 0.2211, 0.6319], ["O", 0.0571, 0.6645, 0.6967], ["O", 0.6058, 0.9307, 0.6684], ["O", 0.3427, 0.5379, 0.5148], ["O", 0.2329, 0.6631, 0.3436], ["O", 0.4614, 0.1281, 0.271], ["O", 0.8894, 0.1982, 0.2402], ["Zr", 0.4019, 0.376, 0.5882], ["O", 0.4196, 0.2339, 0.7165], ["O", 0.9771, 0.7251, 0.4093], ["O", 0.98, 0.358, 0.7621], ["Zr", 0.6381, 0.1367, 0.3328], ["Zr", 0.295, 0.4939, 0.9096], ["La", 0.3076, 0.1892, 0.8932], ["O", 0.2712, 0.6685, 0.8287], ["O", 0.4552, 0.7455, 0.253], ["O", 0.2074, 0.8082, 0.5457], ["O", 0.1403, 0.1608, 0.7172], ["Zr", 0.1808, 0.9891, 0.631]]}, "structure_after_r2scan": {"lattice_angstrom": [[11.136, 0.083, 0.115], [0.083, 10.99, -0.023], [0.115, -0.023, 10.921]], "sites_fractional": [["Zr", 0.6831, 0.7032, 0.9768], ["O", 0.6562, 0.2966, 0.225], ["Zr", 0.2409, 0.6378, 0.6481], ["O", 0.4116, 0.7321, 0.6504], ["O", 0.6292, 0.7582, 0.4483], ["O", 0.6542, 0.8158, 0.1349], ["La", 0.4862, 0.9647, 0.1181], ["La", 0.4136, 0.8258, 0.4482], ["Zr", 0.0005, 0.0915, 0.8589], ["Zr", 0.0963, 0.3338, 0.6318], ["Zr", 0.6364, 0.6731, 0.2711], ["Zr", 0.4766, 0.0874, 0.6087], ["Zr", 0.9649, 0.6016, 0.1412], ["O", 0.2539, 0.4437, 0.7192], ["O", 0.3178, 0.3658, 0.2793], ["O", 0.7782, 0.9909, 0.3524], ["O", 0.7572, 0.3565, 0.75], ["O", 0.9735, 0.9599, 0.9854], ["La", 0.8358, 0.917, 0.1467], ["O", 0.5946, 0.5103, 0.3318], ["O", 0.4376, 0.3811, 0.9253], ["O", 0.5483, 0.7045, 0.8517], ["O", 0.1034, 0.7385, 0.1527], ["O", 0.6056, 0.591, 0.0968], ["Zr", 0.2923, 0.7161, 0.1655], ["O", 0.685, 0.3807, 0.9734], ["Zr", 0.9398, 0.6354, 0.5549], ["O", 0.2667, 0.8915, 0.2774], ["O", 0.8751, 0.429, 0.1073], ["Zr", 0.7286, 0.9058, 0.5212], ["O", 0.9039, 0.2387, 0.9701], ["O", 0.1513, 0.1591, 0.2801], ["O", 0.8477, 0.041, 0.557], ["O", 0.6833, 0.0741, 0.1503], ["O", 0.194, 0.3669, 0.9723], ["Zr", 0.4063, 0.8162, 0.829], ["O", 0.0779, 0.9943, 0.4831], ["O", 0.3344, 0.0912, 0.0672], ["O", 0.0868, 0.4991, 0.5269], ["O", 0.7821, 0.5985, 0.8463], ["Zr", 0.593, 0.3163, 0.8189], ["O", 0.6295, 0.1636, 0.9343], ["O", 0.3501, 0.9771, 0.7249], ["O", 0.4749, 0.2403, 0.4834], ["La", 0.1595, 0.9801, 0.1088], ["O", 0.8611, 0.7245, 0.0494], ["O", 0.7359, 0.2342, 0.4579], ["La", 0.9591, 0.7654, 0.8555], ["O", 0.7562, 0.8685, 0.8957], ["O", 0.5135, 0.9493, 0.9042], ["Zr", 0.3107, 0.1883, 0.3571], ["O", 0.6325, 0.1645, 0.69], ["O", 0.5692, 0.0052, 0.4579], ["O", 0.3297, 0.5593, 0.082], ["O", 0.0755, 0.9355, 0.7679], ["O", 0.9698, 0.2493, 0.5249], ["O", 0.121, 0.1418, 0.9805], ["Zr", 0.943, 0.0938, 0.3918], ["O", 0.0071, 0.9529, 0.2717], ["O", 0.8373, 0.0997, 0.7822], ["O", 0.8051, 0.5225, 0.5369], ["O", 0.3235, 0.0525, 0.5007], ["Zr", 0.8691, 0.4365, 0.9023], ["O", 0.5351, 0.4478, 0.6849], ["Zr", 0.7494, 0.2343, 0.0714], ["Zr", 0.6716, 0.0108, 0.8261], ["Zr", 0.2054, 0.4834, 0.3768], ["O", 0.0041, 0.557, 0.9592], ["La", 0.0601, 0.297, 0.1305], ["Zr", 0.1144, 0.8351, 0.3752], ["O", 0.2391, 0.3097, 0.4979], ["La", 0.795, 0.4164, 0.3421], ["O", 0.0636, 0.4784, 0.2592], ["La", 0.4971, 0.4229, 0.1528], ["O", 0.8179, 0.7675, 0.6216], ["La", 0.6407, 0.628, 0.655], ["O", 0.8143, 0.6221, 0.263], ["O", 0.3277, 0.8295, 0.0172], ["Zr", 0.8078, 0.2171, 0.6309], ["O", 0.0592, 0.6677, 0.691], ["O", 0.6077, 0.9316, 0.6687], ["O", 0.3391, 0.5374, 0.5128], ["O", 0.2306, 0.6615, 0.3416], ["O", 0.4639, 0.1249, 0.2721], ["O", 0.8895, 0.1982, 0.2424], ["Zr", 0.4008, 0.3767, 0.5886], ["O", 0.4189, 0.2346, 0.7175], ["O", 0.9802, 0.7245, 0.4078], ["O", 0.9847, 0.3702, 0.7656], ["Zr", 0.6386, 0.1358, 0.333], ["Zr", 0.2923, 0.4941, 0.9117], ["La", 0.3051, 0.19, 0.8958], ["O", 0.2724, 0.6694, 0.8299], ["O", 0.4548, 0.7447, 0.2534], ["O", 0.2108, 0.8097, 0.5457], ["O", 0.1368, 0.1614, 0.7169], ["Zr", 0.1832, 0.9903, 0.6311]]}, "run_times": ["r²SCAN and HSE06 on the channel's crystal in our DFT code (8 atoms): 26 s on 16 vCPUs (Intel Xeon).", "melt, quench and vibrations of the glass with PET-MAD, 6 runs (97 atoms): 1,274 to 2,112 s each on 4 vCPUs (AMD EPYC, Intel Xeon).", "r²SCAN relaxation of the glass in our DFT code, 6 runs (97 atoms): 145 to 419 s each on 16 vCPUs (AMD EPYC).", "levels of the glass in our DFT code, once with HSE06 and twice with dielectric-dependent PBE0, 6 runs (97 atoms): 240 to 477 s each on 16 vCPUs (AMD EPYC, Intel Xeon).", "melt and quench of the insulator on the channel with PET-MAD, 10 runs (218 atoms): 539 to 1,096 s each on 16 vCPUs (AMD EPYC, Intel Xeon).", "r²SCAN relaxation of the stack in our DFT code, 10 runs (218 atoms): 180 to 417 s each on 16 vCPUs (AMD EPYC, Intel Xeon)."]}